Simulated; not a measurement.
{"fragment": "SiFI", "formula": "SiFI", "face": "C49-TiSi₂(021)", "about": "Part of a network of reactions for the thermal atomic layer deposition of TiSi2 on itself. The slab was cut from the crystal at rev-vdW-DF2's lattice (a = 3.537, b = 13.585, c = 3.572 Å), and is 8.6 Å thick, with its lowest 56% of atoms held and Si outermost. In rev-vdW-DF2 it had the lowest surface energy, by only 0.1%, of 34 endings of 9 low-index faces that aren't polar, each in its smallest cell, at chemical potentials midway between those of the film's equilibria with its two neighbouring solids. In rev-vdW-DF2's tests of this slab with Cl, CO and an adatom, a finer k-mesh than the energies' moved an energy of adsorption by up to 0.010 eV (0.7%), a wider cell (where the site was the same) by 0.01 eV (0.8%), and more held layers by 0.04 eV (3.3%), where the percentages are of those energies' mean size. By rev-vdW-DF2's static energies this ending would take up more Si even at the film's Si-poor limit, so a lone fragment here binds to a face that would probably be partly covered. The solid TiSi2 of a cycle's reactions is the usual form, against which this one's static energy is -0.015 eV an atom in rev-vdW-DF2. The film is taken to be this form of the crystal, though it may grow in another, or be amorphous.", "method": "Plane-wave PAW DFT. rev-vdW-DF2 made the structures and vibrations, from starts that learned potentials proposed, and r²SCAN+rVV10, optB88-vdW and RPBE are single points on those structures. optB88-vdW is close kin to rev-vdW-DF2, so their agreement shows little, and RPBE has no dispersion, so it binds large fragments too weakly. A star marks what is adsorbed. Each fragment is alone in its cell on a clean face, where a film that grows is crowded and rough. Energies are electronic, with no zero-point energy unless they say so. The slab is Ti30Si60, with its lowest 50 atoms held, in a cell of 1.36 nm² by 25 Å, with a dipole correction. Its k-mesh is 2×2 shifted for structures and 3×3 for energies, which are extrapolated from a Gaussian smearing of 0.2 eV. Each energy had a search for lower electronic states. rev-vdW-DF2's also tested for a magnet, and the other methods have spin only where it found one. Free molecules and solids were relaxed in rev-vdW-DF2 too, in cells and meshes of their own, and each method has one cutoff for them and the slab. Atoms count as bonded within 1.22 times the sum of their covalent radii plus 0.1 Å, and hollows of different stacking aren't told apart. Wavenumbers are with the slab held still, so by the reduced mass the stretch of a bond to one of its atoms is too low, by up to about half where that atom is much the lighter.", "search": "The learned potential PET-MAD relaxed 112 starts, which were made by docking it at random sites. It then tried 64 changes to the lowest. Another learned potential relaxed 144 more starts. DFT relaxed 5 of the proposed structures.", "known_errors": ["Against 9 binding energies of H, O and small molecules on Ru, Rh and Ir, derived from measurements, the mean absolute error was 0.33 eV (29% of the mean size) in rev-vdW-DF2, 0.49 (43%) in r²SCAN+rVV10, 0.33 (29%) in optB88-vdW and 0.29 (25%) in RPBE. In rev-vdW-DF2, all of them were too strong. RPBE's error is mostly that of NH₃ and two alkanes, which it binds too weakly or not at all. In rev-vdW-DF2, 7 differences between them of over 0.2 eV (0.61 on average) were 25% off, and 100% had the right sign. So rev-vdW-DF2 missed our pass mark (0.2 eV and 25%, with differences under 50% off and 85% right in sign). Trends between faces are barely tested. No measured case had a halogen, a precursor or a large ligand, or was on Mo or a compound.", "A random 75 early fragments were searched again, about three times as hard and from another seed. In rev-vdW-DF2 that found a state over 0.1 eV lower (3% of a mean formation energy) in 6 of them, by at most 0.8 eV. The larger ones among them had had about 50 to 65 starts on PET-MAD, where later ones have 112."], "first_starts_that_became_something_else_on_PET-MAD": {"SiF* + I*": 20, "SiI* + F*": 8, "F* + I* + Si*": 3}, "formation_energy_eV": {"reaction": "HF(g) + SiH4(g) + HI(g) → SiFI* + 3 H2(g)", "rev-vdW-DF2": -2.71, "r²SCAN+rVV10": -2.88, "optB88-vdW": -2.73, "RPBE": -1.98, "range": "0.90 eV, 35% of their mean size (0.17 eV without RPBE)", "signs": "agree"}, "in_rev-vdW-DF2": {"bonded": "Si to 2 Si", "bonds_to_the_slab_Å": {"Si2–Si(s)": [2.38, 2.38]}, "own_bonds_Å": {"F1–Si2": 1.62, "Si2–I3": 2.51}, "bader_charge_e": -0.15, "bader_charges_e": {"F1": -0.88, "Si2": 1.18, "I3": -0.45}, "work_function_eV": {"clean": 4.95, "with_it": 5.07}, "largest_move_of_a_slab_atom_Å": 0.13, "wavenumbers_cm-1": "27 28 64 110 155 197 294 351 798", "poses_and_their_eV_above_it_on_the_structures_mesh": [["Si to 2 Si", 0.0], ["Si to 2 Si and 1 Ti; I to 1 Si and 2 Ti", 0.01], ["Si to 1 Si and 1 Ti; I to 1 Si and 1 Ti", 0.09], ["Si to 2 Si and 1 Ti", 0.17], ["Si to 2 Si and 1 Ti; I to 1 Ti", 0.18]], "structure_Å": "F1 0.00 0.00 2.23; Si2 -0.86 -0.99 1.27; I3 -2.08 -2.39 2.94; Si(s) -2.31 -0.01 -0.34; Si(s) 0.31 -2.29 -0.34"}, "run_times": ["a search for a fragment's poses with the learned potential PET-MAD (93 atoms): 567 s on 16 vCPUs (AMD EPYC).", "relaxations with a learned potential, and not DFT (93 atoms): 19 s on one shared H100.", "rev-vdW-DF2 relaxation of a slab, 6 runs (90 to 93 atoms): 52 to 106 s each on 16 vCPUs (AMD EPYC, Intel Xeon).", "rev-vdW-DF2 single point on a slab, with a search for lower electronic states, 4 runs (90 to 93 atoms): 31 to 955 s each on 16 vCPUs (AMD EPYC, Intel Xeon).", "r²SCAN+rVV10 single point on a slab, with a search for lower electronic states, 2 runs (90 to 93 atoms): 119 to 202 s each on 16 vCPUs (AMD EPYC, Intel Xeon).", "optB88-vdW single point on a slab, with a search for lower electronic states, 2 runs (90 to 93 atoms): 33 to 77 s each on 16 vCPUs (AMD EPYC).", "RPBE single point on a slab, with a search for lower electronic states, 2 runs (90 to 93 atoms): 38 to 44 s each on 16 vCPUs (AMD EPYC).", "rev-vdW-DF2 force constants of an adsorbate by finite differences in the DFT code (93 atoms): 470 s on 16 vCPUs (Intel Xeon)."]}